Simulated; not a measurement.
{"formula": "K4Zn3PdF12", "space_group": "Im-3m", "property": "magnetic ground state among collinear orders", "method": {"name": "r²SCAN", "program": "dft", "known_error": "On insulators without a U in our tests, it told rightly whether a magnet has a net moment or is an antiferromagnet in 124 of 135, missed measured ordered moments by 0.4 μB on average, and gave an order to 9 of 22 that really have none. Its competing phases and elements may have used any of our builds. Put on one zero, their energies agreed within 0.13 meV per atom in nine of ten, but about one magnetic run in fifty ended in another state."}, "notes": ["The moments are spins alone, and a site's is that within a sphere whose radius is about 0.4 of its atom's shortest bond.", "A label such as F2 counts that element's sites, in the structure's order."], "caution": "Some of these results are doubtful; see the notes after them.", "values": {"magnetic_order": "antiferromagnetic", "kind_of_order_is_decided_in_this_method": true, "net_moment_μB_per_formula_unit": 0.0, "site_moments_μB": {"Pd": [1.39, -1.39], "F2": [0.06, -0.06]}, "list_of_orders": [{"order": "the ground state's order (spins opposed in half of the Pd–Pd pairs at 7.11 Å)", "energy_meV_per_magnetic_atom": -0.7}, {"order": "spins opposed in all of the Pd–Pd pairs at 7.11 Å", "energy_meV_per_magnetic_atom": -0.7}, {"order": "parallel spins", "energy_meV_per_magnetic_atom": 0}, {"order": "no moments", "energy_meV_per_magnetic_atom": 1161}]}, "structure": {"cell": {"a": 8.215}, "sites": [["K", "8c", 0.25, 0.25, 0.25], ["Zn", "6b", 0, 0.5, 0.5], ["Pd", "2a", 0, 0, 0], ["F", "12d", 0.25, 0, 0.5], ["F", "12e", 0.2605, 0, 0]], "relaxed_in": "r²SCAN", "starting_structure": "a calculated one from the Alexandria database"}, "ground_state": {"method": "r²SCAN", "program": "dft", "energy_above_hull_meV_per_atom": 13}, "notes_on_the_results": {"notes": ["By their coarse meshes of k-points, the list's energies can be several meV off.", "Spins are opposed in half of the Pd–Pd pairs at 7.11 Å and in 2/3 at 8.21 Å. The spins form alternating (110) layers, 5.8 Å apart. With its spins parallel, the net moment is 2.00 μB per formula unit, which counts the spin outside the spheres too. The spins lie 7.1 Å or more apart and hardly couple, so they would be paramagnetic at all but the lowest temperatures.", "This is the lowest state found from four collinear starts. The list's distances and energies, per Pd, are from rougher runs with fewer k-points, on the structure relaxed from parallel spins. With the full k-points, and relaxed only where that promised a gain, this state lies 0.6 meV per Pd below parallel spins. Relaxing this order promised next to no gain, so its structure is the one to which the parallel start relaxed. In the list, the state at +1161 is a metal.", "Without a U, the gap in r²SCAN of a compound with moments on an open d shell can be several times too narrow."]}}